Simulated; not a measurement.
{"formula": "WFe6Al5", "space_group": "Cmmm", "property": "Bader charges", "method": {"name": "r²SCAN, with Bader's analysis of the density", "program": "our DFT code", "known_error": "In our tests on over 100 crystals, our DFT code's and VASP's mean charges of an element differed by 0.01 e in the median, and by about 0.3 e at most, in perchlorates, where our DFT code's match a calculation with all the electrons."}, "notes": ["Sites are numbered by element in the order of the structure's list, and are given only where an element's atoms differ by 0.05 e or more.", "A Bader charge is not an oxidation state: in a salt it's usually smaller, and in an alloy it also counts how the atoms share the space.", "Our own script averages the atoms' charges, and gives any maximum of the density on a bond between two like atoms of a non-metal or metalloid to those atoms.", "Electrons between the atoms, as in an electride, count as an atom's unless the density has a maximum there.", "The values leave out spin–orbit coupling.", "The remaining notes are on the crystal's structure and ground state.", "r²SCAN puts the magnetic metals Cr, Fe and Co too low in energy beside many of their compounds, so one that has been made can seem unstable, most of all where that element is among its competing phases.", "r²SCAN can give a metal moments that are too large, or that the real one lacks, and can choose the wrong order."], "values": {"mean_charges_e": {"W": 0.05, "Fe": -1.47, "Al": 1.76}, "charges_of_unlike_sites_e": {"Fe1": -1.52, "Fe2": -1.45, "Al1": 1.87, "Al2": 1.78, "Al3": 1.68}, "mean_basin_volumes_Å3": {"W": 15.8, "Fe": 16.7, "Al": 6.1}}, "structure": {"cell": {"a": 4.152, "b": 12.301, "c": 5.725}, "sites": [["W", "2a", 0, 0, 0], ["Fe", "4l", 0, 0.5, 0.2477], ["Fe", "8n", 0, 0.1668, 0.2536], ["Al", "2d", 0, 0, 0.5], ["Al", "4i", 0, 0.3344, 0], ["Al", "4j", 0, 0.3372, 0.5]], "relaxed_in": "r²SCAN", "starting_structure": "a calculated one from the Alexandria database"}, "ground_state": {"method": "r²SCAN", "program": "our DFT code", "energy_above_hull_meV_per_atom": 75, "magnetic_order": "antiferromagnetic"}, "run_times": {"this_property": ["Our DFT code, r²SCAN single point with Bader charges (12 atoms, 576 k-points, spin-polarised): 2.9 min on 16 vCPUs (AMD EPYC)."]}}